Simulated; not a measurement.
{"formula": "SrGeO3", "space_group": "Pm-3m", "property": "infrared spectrum", "method": {"name": "r²SCAN, from the harmonic vibrations at Γ and the Born charges", "program": "dft", "known_error": "In our tests of r²SCAN on 200 measured infrared and Raman lines of 41 crystals, half of the frequencies were within 1.6% and nine in ten within 7%, soft ones worst, but no intensity was compared with a measurement."}, "notes": ["By symmetry, the optical modes are 3T1u, seen in infrared spectra alone; and T2u, seen in neither.", "The lines are at their harmonic, transverse frequencies. Stability away from Γ wasn't calculated. Intensities are areas, averaged over directions and for a mole of the formula as it's written. A relative one has the largest as 100, and is null where symmetry forbids the line. Only the main shares of the kinetic energy are given. A line with no motion named may still stretch bonds.", "The remaining notes are on the crystal's structure and ground state.", "The measured crystal that matches it was made under high pressure, and may be only metastable at normal pressure.", "A real form can lie above another if it is made at high pressure or temperature. DFT can also misrank two forms, as r²SCAN puts rutile above anatase, and hcp Co above bcc."], "caution": "The crystal's structure or ground state is in some doubt; see the notes after the results.", "values": {"infrared_active_lines": 3, "strongest_line_cm-1": 272, "its_intensity_km_per_mol": 2898, "total_intensity_km_per_mol": 4529, "highest_polar_longitudinal_frequency_cm-1": 745, "lines": [{"frequency_cm-1": 181, "symmetry": "T1u", "relative_intensity": 12, "raman_active": false, "kinetic_energy": "Sr 58%, Ge 27%, O 16%"}, {"frequency_cm-1": 272, "symmetry": "T1u", "relative_intensity": 100, "raman_active": false, "kinetic_energy": "O 64%, Ge 36%"}, {"frequency_cm-1": 294, "symmetry": "T2u", "relative_intensity": null, "raman_active": false, "kinetic_energy": "O 100%"}, {"frequency_cm-1": 615, "symmetry": "T1u", "relative_intensity": 45, "raman_active": false, "kinetic_energy": "O 97%", "motion": "stretches Ge–O"}]}, "structure": {"cell": {"a": 3.803}, "sites": [["Sr", "1a", 0, 0, 0], ["Ge", "1b", 0.5, 0.5, 0.5], ["O", "3c", 0, 0.5, 0.5]], "relaxed_in": "r²SCAN", "starting_structure": "a measured one from the Crystallography Open Database"}, "ground_state": {"method": "r²SCAN", "program": "dft", "energy_above_hull_meV_per_atom": 84, "magnetic_order": "none"}, "notes_on_the_results": {"notes": ["The Born charges, as means over directions and each element's atoms, are 2.56 for Sr, 4.54 for Ge and −2.37 for O. A flat surface's strongest phonon polariton, at which the permittivity is −1, lies at 714 cm⁻¹.", "The remaining notes are on the crystal's structure and ground state.", "The crystal lies 84 meV per atom above another structure of this formula, a measured one (COD 1530475) in space group P-1.", "At its size, the gap in r²SCAN is typically 20 to 40% too narrow, by our tests, and can be under half the real one."]}, "run_times": {"this_property": ["r²SCAN DFPT Γ-point phonons, permittivity and Born charges with their ground state (5 atoms, 256 k-points, 256-point k-mesh for the field's response in a reduced basis): 49 s on 4 vCPUs (AMD EPYC)."]}}